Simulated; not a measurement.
{"formula": "La4Si2Sb", "space_group": "I-42d", "property": "Mössbauer parameters", "of": {"nucleus": "121Sb"}, "method": {"name": "r²SCAN", "program": "dft", "known_error": "In our tests its isomer shifts missed 16 measured ones by 0.5 mm/s on average, and its quadrupole couplings missed 83 measured ones of various elements, three of them Sb's, by 10% in the median."}, "notes": ["The parameters are for atoms at rest. Velocities are for the γ ray of 37.13 keV. The coupling is eQVzz, for the ground level's tabulated quadrupole moment Q of −543 mb (Stone, IAEA, INDC(NDS)-0833, 2021).", "The isomer shift is against InSb, from the density at the nucleus by a straight line that is fitted to the measured shifts of 16 sites. In our tests that line put InSb itself at +0.47 mm/s, and not at zero. How well it ranks similar crystals hasn't been tested.", "Spin–orbit coupling is left out, which can move the gradients at and beside Sb. In our tests it moved some heavy elements' by next to nothing, and Bi's in Bi₂Se₃ by over half."], "structure": {"cell": {"a": 9.499, "c": 9.429}, "sites": [["La", "16e", 0.0683, 0.175, 0.316], ["Si", "8d", 0.3728, 0.25, 0.125], ["Sb", "4a", 0, 0, 0]], "relaxed_in": "r²SCAN", "starting_structure": "a guess, made by putting other elements into another crystal's structure, and relaxing or resizing it with learned potentials"}, "values": {"sites": {"Sb": {"isomer_shift_mm_per_s": 1.15, "quadrupole_coupling_mm_per_s": -3.15, "Vzz_1e21_V_per_m2": 7.18, "asymmetry": 0, "Vzz_axis": "along c"}}}, "ground_state": {"method": "r²SCAN", "program": "dft", "energy_above_hull_meV_per_atom": 9, "magnetic_order": "none"}, "notes_on_the_results": {"notes": ["By Löwdin's projections, Sb's valence shell holds 1.51 s and 3.81 p electrons, of which the p orbital along the axis of Vzz holds 1.26 electrons, and the two across it 1.28 each on average. These counts move charge from anions to cations, so they compare only between sites with like neighbours, and to about 0.03 electron. In our tests an imbalance of under 0.2 electron followed the gradient poorly. In a few test crystals an s electron was worth about −19 mm/s of shift, and a p electron +1."]}, "run_times": {"this_property": ["r²SCAN single point with electric field gradients (14 atoms, 8×8×8 k-mesh): 26 s on 16 vCPUs (AMD EPYC).", "r²SCAN single point with electric field gradients (14 atoms, 6×6×6 k-mesh): 47 s on 4 vCPUs (AMD EPYC).", "r²SCAN single point (14 atoms, 6×6×6 k-mesh): 73 s on 4 vCPUs (AMD EPYC).", "Together these used 15 vCPU-minutes."]}}